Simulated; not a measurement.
{"material": "amorphous SiO₂/largely crystalline HfO₂ with an oxide layer of 50% Dy and 50% Ti", "family": "dipole layers between amorphous silica and largely crystalline hafnia", "design": {"dopant": "Dy", "codopant": "Ti", "share": 50}, "added_cations_1e14_per_cm2": {"Dy": 3.63, "Ti": 3.63}, "method": "Learned potentials made this structure. NEP89 quenched the two films, and PET-MAD relaxed them, and then, with every mass set to 25 u, melted the middle of the stack at 5000 K, held it at 3200 K for 4.5 ps, cooled it to 1400 K in 9 ps and then to 100 K, and relaxed it. r²SCAN in our DFT code at 500 eV (PAW, Γ point, dipole correction) then relaxed it for up to 12 steps, towards 0.12 eV/Å. Atoms tagged 0 stayed where the potentials put them, and those tagged 2 moved as one body. The undoped stacks' and crystalline oxides' values were calculated beforehand in our DFT code, with the same PAW files. A threshold shift is the vacuum step of a blank, which is the same stack with a layer of HfO₂, less this stack's. The learned potential is poor for open 4f shells, so it melted Y in place of Dy, and only the DFT relaxation tells the two apart. There Dy is trivalent, with its 4f electrons held in the core, so their levels are left out of the gap.", "check_against_measurements": "This method missed its check: for six elements, differences between mean shifts were 0.32 V off, where 0.25 was allowed and predicting no change gives 0.44. That supports a large change's direction, and not its size. The other quantities are unchecked. Measured with Dy alone, in other stacks: about −0.25 V from a 1 nm cap, of which an unknown share reached the interface (Van Elshocht et al., Journal of Vacuum Science and Technology B 27, 209, 2009). Measured with Ti alone, in other stacks: about +0.25 V for 1 nm of its oxide (Maeng et al., Applied Physics Letters 96, 082905, 2010).", "limits": "There is no silicon channel, gate metal or fixed charge, and the layer was put at the interface by hand. The potentials have no explicit long-range electrostatics. PET-MAD's energies favour large dipoles more than r²SCAN's do, so it probably exaggerates differences between layers. The slab's free faces can set its gap. The melt's height is fixed by an assumed volume for each oxide, which the added thickness mostly repeats.", "note": "This is one small glass. Its step scatters from glass to glass by 0.6 to 1.2 V, depending on the layer, so only the mean of many is a prediction. A state's shares are as our DFT code divides it among the atoms, and another division would give other shares.", "caution": "Some of these results are doubtful; see the notes after them.", "zero_of_the_shifts": "The blank only adds HfO₂ to HfO₂, which should shift nothing, yet its vacuum step lies 0.26 ± 0.05 V from that of the stack with no layer, for an unknown cause. So the zero of these shifts is unsure by about that much, and those from the blank were mostly more negative than the measured ones. This layer's mean shift is negative from the blank and positive from the stack with no layer, so the calculation doesn't show which way it moves a threshold.", "threshold_shift_of_all_cells_V": {"mean": -0.219, "standard_error": 0.068, "cells": 127, "mean_from_the_stack_with_no_layer": 0.053}, "r2SCAN": {"vacuum_step_hafnia_less_silica_eV": -1.599, "slab_gap_eV": 3.262, "highest_filled_state_shares": {"O": 0.96, "Si": 0.03, "Hf": 0.0, "Ti": 0.0, "Dy": 0.01}, "lowest_empty_state_shares": {"O": 0.21, "Si": 0.01, "Hf": 0.02, "Ti": 0.75, "Dy": 0.01}, "threshold_shift_V": -0.297, "largest_force_left_eV_per_angstrom": 0.225, "dopants": {"Dy": {"effective_coordination_number": 5.78, "oxygen_bond_angstrom": 2.309, "share_of_its_oxygens_on_Si": 0.33, "share_of_its_oxygens_on_Hf": 0.58}, "Ti": {"effective_coordination_number": 4.93, "oxygen_bond_angstrom": 1.913, "share_of_its_oxygens_on_Si": 0.37, "share_of_its_oxygens_on_Hf": 0.53}}, "Si_O_Si_bridges": 42, "oxygens_on_one_Si": 12, "O_O_bonds": 0}, "structure_from_the_learned_potentials": {"cell_angstrom": [10.5, 10.5, 29.0], "elements": "O O O O Si Si O Si Si Si Si O O Si O O O O Si O O O Si O O O Si Si O Si Si Si Si O O O O Si O O O Si O Si O O O O Si O O O O O O Si Si O Si O O O O O Si O O O O Si O O Hf O O O O O O O O O O O O O O Hf O Hf O Hf O O Hf O O O O O Hf Hf O Hf O O O O O Hf O Hf Hf Hf O Hf O Hf O Hf O O O O O O Hf Hf Hf O Hf O O O Hf Hf Hf O O O O Hf Hf O Ti O Ti O O O O O Dy Dy O O O O O O O Ti Ti Dy O Dy", "tags": "1110011010111111010010010010010001010111011110111000001101001110101001011121111211222112221122121211212122222221122212121212111222121121211211121111111111111111111111", "positions_angstrom": [[2.051, 4.241, 11.228], [5.84, 7.152, 13.347], [9.898, 5.037, 12.937], [1.158, 9.436, 7.319], [10.282, 9.322, 8.125], [5.11, 6.296, 12.22], [3.082, 1.16, 13.436], [3.871, 9.848, 6.633], [2.486, 4.871, 12.689], [7.702, 5.45, 6.584], [4.168, 0.072, 9.49], [0.698, 8.201, 15.036], [0.527, 6.219, 10.606], [8.696, 8.799, 12.436], [4.246, 6.98, 10.979], [2.187, 3.807, 13.886], [6.388, 6.367, 6.385], [9.38, 1.594, 10.739], [8.786, 3.986, 8.978], [4.925, 8.612, 6.463], [10.358, 4.171, 9.353], [4.45, 1.598, 8.954], [5.206, 7.167, 7.146], [6.868, 1.166, 10.966], [5.641, 7.363, 8.711], [8.546, 9.056, 5.545], [1.828, 9.272, 14.619], [4.771, 2.083, 7.441], [7.656, 3.997, 5.85], [1.186, 4.884, 9.962], [1.164, 9.407, 5.707], [3.706, 4.853, 8.041], [9.131, 0.048, 5.948], [4.829, 4.932, 9.198], [3.899, 6.18, 7.106], [7.922, 3.578, 10.298], [9.299, 10.493, 7.578], [7.993, 2.273, 11.268], [5.572, 10.15, 12.661], [4.106, 5.181, 12.899], [9.624, 7.906, 7.664], [10.282, 0.293, 10.999], [2.137, 9.346, 13.009], [7.344, 2.474, 14.435], [5.523, 9.815, 9.918], [0.422, 7.996, 5.299], [3.327, 0.051, 10.86], [6.286, 5.816, 11.144], [5.328, 6.309, 9.898], [3.931, 3.467, 7.209], [6.352, 2.299, 7.309], [4.395, 0.877, 6.398], [0.125, 0.099, 5.241], [2.744, 9.601, 5.448], [7.814, 2.632, 12.855], [2.473, 0.238, 12.203], [9.46, 7.758, 6.029], [7.56, 9.02, 11.287], [7.792, 2.586, 6.655], [8.871, 6.288, 5.809], [8.495, 2.465, 20.095], [9.674, 10.07, 12.313], [6.13, 0.923, 17.978], [8.246, 1.367, 5.666], [6.37, 10.146, 11.26], [8.867, 2.793, 7.867], [1.149, 0.925, 11.592], [2.251, 5.004, 8.74], [7.91, 5.144, 8.19], [0.129, 6.26, 12.201], [3.472, 9.816, 8.221], [10.457, 9.748, 9.72], [2.111, 2.441, 18.334], [3.299, 9.037, 15.372], [1.537, 9.502, 23.756], [5.971, 8.882, 15.74], [8.761, 1.192, 17.889], [5.841, 5.938, 19.913], [0.509, 6.017, 19.619], [6.779, 6.004, 23.758], [3.243, 9.438, 20.136], [2.91, 2.423, 16.157], [1.851, 7.752, 21.939], [9.594, 9.507, 23.706], [9.591, 6.011, 23.713], [8.523, 6.731, 15.445], [3.249, 2.563, 20.041], [5.632, 0.754, 23.327], [4.382, 4.261, 21.746], [8.224, 6.007, 22.237], [5.764, 9.468, 19.696], [1.801, 5.876, 17.903], [4.381, 0.754, 21.741], [7.107, 4.256, 21.943], [2.04, 9.563, 18.505], [7.106, 0.755, 21.942], [0.877, 4.065, 18.059], [4.337, 6.014, 23.704], [3.263, 6.026, 19.927], [0.178, 2.582, 15.388], [5.635, 4.256, 23.33], [4.783, 0.731, 19.616], [7.105, 7.756, 21.945], [4.582, 4.299, 19.636], [1.854, 0.754, 21.939], [9.634, 0.755, 21.752], [9.593, 2.505, 23.708], [6.78, 9.506, 23.759], [1.852, 4.258, 21.933], [2.969, 9.503, 22.223], [4.338, 9.506, 23.696], [9.893, 0.758, 19.616], [9.81, 0.785, 16.111], [0.389, 0.754, 23.334], [9.633, 4.258, 21.754], [5.631, 7.755, 23.331], [7.96, 8.77, 13.864], [0.39, 4.254, 23.334], [3.376, 4.174, 17.992], [0.387, 7.752, 23.337], [0.342, 5.952, 16.462], [1.536, 6.0, 23.757], [8.552, 9.538, 19.904], [1.536, 2.507, 23.75], [0.569, 2.413, 19.833], [0.788, 0.708, 17.875], [7.241, 2.573, 18.458], [2.972, 6.005, 22.225], [8.222, 9.506, 22.235], [4.339, 2.506, 23.695], [9.911, 7.77, 19.634], [6.78, 2.505, 23.754], [1.159, 0.232, 15.093], [8.643, 7.449, 18.05], [8.224, 2.505, 22.233], [9.984, 4.218, 19.624], [2.971, 2.507, 22.221], [5.796, 2.572, 19.89], [0.577, 9.546, 19.901], [9.634, 7.752, 21.753], [3.326, 0.675, 18.225], [7.274, 5.932, 18.479], [4.659, 7.73, 19.658], [4.381, 7.754, 21.743], [4.453, 7.572, 16.408], [3.456, 8.078, 18.006], [9.97, 7.645, 16.297], [3.25, 6.145, 16.346], [9.654, 7.531, 12.291], [8.502, 6.016, 20.128], [5.912, 7.514, 17.961], [5.678, 6.272, 15.763], [4.945, 0.172, 14.539], [7.273, 9.47, 17.95], [5.987, 4.234, 17.884], [9.228, 9.406, 16.528], [0.808, 7.938, 17.931], [8.165, 1.195, 15.064], [1.644, 6.252, 12.91], [5.734, 2.258, 14.736], [7.728, 3.806, 15.258], [6.924, 7.57, 14.763], [1.899, 2.178, 14.734], [9.686, 4.658, 15.008], [8.537, 4.274, 18.187], [4.631, 4.283, 16.013]]}, "structure_after_r2SCAN": {"cell_angstrom": [10.5, 10.5, 29.0], "elements": "O O O O Si Si O Si Si Si Si O O Si O O O O Si O O O Si O O O Si Si O Si Si Si Si O O O O Si O O O Si O Si O O O O Si O O O O O O Si Si O Si O O O O O Si O O O O Si O O Hf O O O O O O O O O O O O O O Hf O Hf O Hf O O Hf O O O O O Hf Hf O Hf O O O O O Hf O Hf Hf Hf O Hf O Hf O Hf O O O O O O Hf Hf Hf O Hf O O O Hf Hf Hf O O O O Hf Hf O Ti O Ti O O O O O Dy Dy O O O O O O O Ti Ti Dy O Dy", "tags": "1110011010111111010010010010010001010111011110111000001101001110101001011121111211222112221122121211212122222221122212121212111222121121211211121111111111111111111111", "positions_angstrom": [[2.025, 4.164, 11.187], [5.468, 7.397, 13.222], [9.872, 5.062, 12.76], [1.158, 9.436, 7.319], [10.282, 9.322, 8.125], [4.937, 6.378, 12.141], [3.102, 1.008, 13.275], [3.871, 9.848, 6.633], [2.476, 4.816, 12.618], [7.702, 5.45, 6.584], [4.227, 0.063, 9.43], [0.638, 8.033, 14.664], [0.607, 6.23, 10.515], [8.749, 8.804, 12.267], [4.068, 6.897, 10.846], [2.283, 3.742, 13.815], [6.388, 6.367, 6.385], [9.408, 1.659, 10.743], [8.786, 3.986, 8.978], [4.925, 8.612, 6.463], [10.351, 4.144, 9.359], [4.45, 1.598, 8.954], [5.206, 7.167, 7.146], [6.895, 1.247, 10.988], [5.641, 7.363, 8.711], [8.546, 9.056, 5.545], [1.755, 9.12, 14.299], [4.771, 2.083, 7.441], [7.656, 3.997, 5.85], [1.188, 4.851, 9.929], [1.164, 9.407, 5.707], [3.706, 4.853, 8.041], [9.131, 0.048, 5.948], [4.862, 4.902, 9.172], [3.899, 6.18, 7.106], [7.911, 3.641, 10.3], [9.299, 10.493, 7.578], [8.026, 2.342, 11.258], [5.628, 10.145, 12.553], [4.097, 5.146, 12.842], [9.624, 7.906, 7.664], [10.279, 0.33, 10.97], [2.082, 9.204, 12.702], [7.242, 2.281, 14.285], [5.62, 9.871, 9.815], [0.422, 7.996, 5.299], [3.368, -0.034, 10.758], [6.217, 5.947, 11.168], [5.283, 6.303, 9.864], [3.931, 3.467, 7.209], [6.352, 2.299, 7.309], [4.395, 0.877, 6.398], [0.125, 0.099, 5.241], [2.744, 9.601, 5.448], [7.904, 2.791, 12.847], [2.475, 0.135, 12.037], [9.46, 7.758, 6.029], [7.663, 9.109, 11.102], [7.792, 2.586, 6.655], [8.871, 6.288, 5.809], [8.429, 2.349, 19.542], [9.669, 10.135, 12.313], [6.011, 0.819, 17.377], [8.246, 1.367, 5.666], [6.44, 10.197, 11.173], [8.867, 2.793, 7.867], [1.18, 0.934, 11.511], [2.251, 5.004, 8.74], [7.91, 5.144, 8.19], [0.168, 6.28, 12.091], [3.472, 9.816, 8.221], [10.44, 9.764, 9.721], [2.012, 2.29, 17.888], [3.224, 8.947, 15.058], [1.489, 9.372, 23.242], [5.94, 8.812, 15.481], [8.644, 1.0, 17.398], [5.774, 5.804, 19.452], [0.442, 5.863, 19.137], [6.732, 5.874, 23.245], [3.168, 9.276, 19.637], [2.792, 2.167, 15.822], [1.804, 7.622, 21.426], [9.547, 9.377, 23.193], [9.543, 5.881, 23.2], [8.375, 6.49, 15.123], [3.215, 2.436, 19.54], [5.584, 0.624, 22.814], [4.334, 4.131, 21.232], [8.176, 5.877, 21.723], [5.696, 9.384, 19.192], [1.725, 5.706, 17.473], [4.334, 0.624, 21.228], [7.06, 4.126, 21.43], [1.948, 9.42, 18.024], [7.058, 0.625, 21.429], [0.774, 3.899, 17.568], [4.29, 5.884, 23.191], [3.192, 5.901, 19.407], [0.04, 2.385, 14.907], [5.588, 4.126, 22.817], [4.734, 0.647, 19.089], [7.058, 7.626, 21.432], [4.537, 4.172, 19.108], [1.807, 0.624, 21.425], [9.586, 0.625, 21.239], [9.546, 2.375, 23.194], [6.733, 9.376, 23.245], [1.804, 4.128, 21.42], [2.922, 9.373, 21.709], [4.291, 9.376, 23.182], [9.804, 0.629, 19.119], [9.658, 0.6, 15.638], [0.341, 0.624, 22.82], [9.585, 4.128, 21.24], [5.584, 7.625, 22.818], [7.936, 8.582, 13.62], [0.342, 4.124, 22.821], [3.263, 4.052, 17.485], [0.339, 7.622, 22.824], [0.246, 5.781, 16.022], [1.488, 5.87, 23.244], [8.483, 9.407, 19.427], [1.489, 2.377, 23.237], [0.507, 2.265, 19.375], [0.674, 0.576, 17.398], [7.183, 2.493, 17.81], [2.924, 5.875, 21.712], [8.174, 9.376, 21.722], [4.291, 2.376, 23.182], [9.846, 7.634, 19.148], [6.732, 2.375, 23.241], [1.066, 0.068, 14.738], [8.575, 7.337, 17.582], [8.176, 2.375, 21.72], [9.897, 4.07, 19.137], [2.923, 2.377, 21.707], [5.761, 2.46, 19.304], [0.506, 9.418, 19.415], [9.586, 7.622, 21.239], [3.231, 0.524, 17.767], [7.178, 5.82, 17.989], [4.6, 7.615, 19.176], [4.333, 7.624, 21.23], [4.327, 7.456, 15.971], [3.384, 7.939, 17.541], [9.862, 7.46, 15.886], [3.142, 6.059, 15.864], [9.769, 7.601, 12.081], [8.436, 5.908, 19.634], [5.844, 7.39, 17.524], [5.626, 6.118, 15.371], [4.959, 0.13, 14.428], [7.188, 9.371, 17.487], [5.878, 4.159, 17.385], [9.178, 9.243, 16.074], [0.735, 7.777, 17.469], [7.853, 0.812, 14.658], [1.662, 6.202, 12.834], [5.606, 2.305, 14.386], [7.758, 3.26, 15.468], [6.804, 7.482, 14.505], [1.805, 2.0, 14.406], [9.522, 4.454, 14.77], [8.479, 4.203, 17.708], [4.436, 4.197, 15.473]]}, "notes_on_the_results": {"known_limit": "Where our DFT code holds a lanthanide's 4f shell in the core, it uses pslibrary's PAW files with an added f projector. That projector was set by agreement with VASP, so a repeat in VASP isn't wholly independent. "}, "run_times": ["melt and quench of 2 cells with the learned potential PET-MAD, 64 runs (166 atoms): 2,446 to 5,198 s each on 4 vCPUs (AMD EPYC, Intel Xeon).", "r²SCAN relaxation in our DFT code, 127 runs (166 atoms): 114 to 1,018 s each on 16 vCPUs (AMD EPYC, Intel Xeon).", "HSE06 single point in our DFT code, 4 runs (166 atoms): 541 to 1,932 s each on 16 vCPUs (AMD EPYC, Intel Xeon)."]}